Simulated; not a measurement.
{"formula": "Dy2ZnS4", "space_group": "Pnma", "property": "point defect", "of": {"defect": "Zn vacancy"}, "method": {"name": "r²SCAN supercell at one k-point, searched from several starting structures in PBEsol, corrected for its size, and set against HSE06's band edges", "program": "VASP 6.6.1, with our DFT code for the band edges and the permittivity, and pydefect 0.10.1 for the correction", "known_error": "This sort of defect wasn't checked systematically, but donors' levels deeper than 0.1 eV were 0.4 eV from measured ones on average, and anion vacancies' 0.6 eV, and localised holes were up to 0.8 eV too deep; formation energies were 0.5 eV off for Schottky and Frenkel pairs, nearly all in halides, and a like calculation of neutral oxygen vacancies was 0.8 eV off."}, "notes": ["Charges from +4 to −2 were calculated, in a supercell of 56 atoms whose images lie 10.1 Å apart. There, at one mean-value k-point, away from Γ, VASP relaxed 51 defect structures with PBEsol, and then, with r²SCAN, the best at each charge that the defect held. A relaxation stops, often at its first step in the second functional, once it is predicted to gain under 4 meV more in the first or 8 meV in the second, and that gain is counted. One that runs out of steps may have up to 50 meV left. The size correction (after Kumagai and Oba) uses a static permittivity of 12.2 to 14.8 by axis.", "Aligned by the mean electrostatic potential, HSE06's valence-band top lies 0.38 eV below r²SCAN's, and its conduction-band bottom 0.19 eV above r²SCAN's, whose gap is 2.75 eV with the supercell's settings. The 4f electrons of Dy are held in the core, so any band edge, level or trapping that they would bring is left out. Unless it is said below, a deep level stays put while those edges move, so its depth changes by that edge's shift.", "The remaining notes are on the crystal's structure and ground state.", "Dy is calculated as trivalent, with its 4f electrons held in the core, so their moment and levels are left out. Its PAW file is pslibrary's, regenerated with an added f projector that was set by agreement with VASP.", "The gap in r²SCAN is usually too narrow, but the 4f levels that are left out, above all Pr's and Tb's, can really lie inside a wide gap, and make the real one narrower still."], "caution": "Some of these results are doubtful; see the notes after them.", "values": {"host_band_gap_eV": 3.32, "stable_charges": [4, 3, 2, -1, -2], "transition_levels": [{"charges": "+4/+3", "above_valence_band_eV": 0.15, "below_conduction_band_eV": 3.17}, {"charges": "+3/+2", "above_valence_band_eV": 0.19, "below_conduction_band_eV": 3.13}, {"charges": "+2/-1", "above_valence_band_eV": 0.7, "below_conduction_band_eV": 2.62}, {"charges": "-1/-2", "above_valence_band_eV": 1.05, "below_conduction_band_eV": 2.27, "kind": "hole localised at the defect"}], "formation_energy_with_fermi_level_at_valence_band_top_eV": {"+4": 0.55, "+3": 0.7, "+2": 0.89, "+1": 1.84, "0": 2.41, "-1": 2.98, "-2": 4.03}, "formation_energy_with_fermi_level_in_mid_gap_eV": 0.71, "growth_for_these_energies": {"favours_the_defect": "most", "chemical_potentials_from_elements_at_0_K_eV": {"Zn": -1.92}, "in_equilibrium_with": ["the phases into which the crystal would decompose, in its place", "solid ZnS from the Materials Project", "solid Dy₂S₃ (structure by analogy)", "solid Dy₆S₁₁ (structure by analogy)"]}, "opposite_growth": {"chemical_potentials_from_elements_at_0_K_eV": {"Zn": 0.0}, "in_equilibrium_with": ["the phases into which the crystal would decompose, in its place", "elemental Zn"], "adds_to_formation_energy_eV": 1.92}, "unpaired_electrons": {"+4": 0, "+3": 1, "+2": 0, "-1": 1, "-2": 0}, "capture_of_a_carrier": {"charge_before": -1, "captures": "electron", "zero_phonon_line_eV": 2.27, "relaxation_energy_eV": 0.62, "mean_phonon_energy_meV": 21, "huang_rhys_factor": 30.1, "classical_barrier_to_nonradiative_capture_eV": 1.1, "emission_peak_if_radiative_eV": 1.65, "emission_width_at_300_K_eV": 0.43}}, "structure": {"cell": {"a": 13.49, "b": 7.879, "c": 6.301}, "sites": [["Dy", "4a", 0, 0, 0], ["Dy", "4c", 0.2336, 0.25, 0.4939], ["Zn", "4c", 0.4081, 0.25, 0.911], ["S", "4c", 0.069, 0.25, 0.7419], ["S", "4c", 0.4098, 0.25, 0.2731], ["S", "8d", 0.1681, 0.5154, 0.2454]], "relaxed_in": "r²SCAN", "starting_structure": "a calculated one from the Materials Project"}, "ground_state": {"method": "r²SCAN", "program": "our DFT code", "energy_above_hull_meV_per_atom": 19, "magnetic_order_without_4f_moments": "none"}, "notes_on_the_results": {"notes": ["The level (+2/−1) takes more than one electron at once (negative U), and there the charge +1 lies 0.25 eV higher and 0 lies 0.13 eV higher. At the level (−1/−2) the hole is localised on a single S (one with 3 Dy neighbours). Its energy is taken from the orbital that it empties, in the distorted cell with that orbital filled, since r²SCAN would spread it out, and moves with the valence-band top from r²SCAN to HSE06.", "At a charge of −2, its 4 nearest S (at first 2.28 to 2.38 Å away) move about 0.1 Å outwards. At a charge of +2, one S atom nearby moves 2.2 Å, into the empty site, and then has 2 S at 2.09 Å. At a charge of +3, with one unpaired electron and 67% of the atoms' spin on two S, one S atom nearby moves 2.3 Å, into the empty site, and then has 2 S at 2.08 Å. At a charge of +4, one S atom nearby moves 2.3 Å, into the empty site, and then has 3 S at 2.06 to 2.09 Å. At a charge of −1 the defect has the localised hole. 69% of its orbital is on one S. The S's 3 bonds to Dy, of 2.63 to 2.68 Å, lengthen by between 0.14 and 0.18 Å.", "At a charge of 0 it or the atoms near it can rearrange, but the best such structure that was found misses being stable by 0.13 eV where it comes nearest: its 4 nearest S (at first 2.28 to 2.38 Å away) move by up to 0.4 Å outwards and 0.7 Å inwards, and two S have formed a bond of 2.11 Å.", "These energies put the crystal 19 meV per atom above its competing phases of other formulas, which is within the functional's error, so it is taken as level with them, which narrows the chemical potentials' range or fixes them.", "At a charge of −1 the defect can capture an electron from the conduction-band bottom, which frees 2.27 eV. The atoms then move, by 4.2 amu^½ Å in mass-weighted distance, and give 0.62 eV to phonons, so the emission peaks at 1.65 eV. Of that relaxation, 0.18 eV is the correction for the cell's size, mostly for the ions' polarisation beyond it. The motion and its forces are only those within the cell. By the forces that set off that motion, the phonons' mean energy is 21 meV, and so the Huang–Rhys factor is 30. That makes the band 0.27 eV wide at half its height in the cold, and 0.43 eV at 300 K. The two states' parabolas cross 1.1 eV up, which is the classical barrier to capture without light. Any error in HSE06's gap passes into these energies. Stiff modes rule the phonons' mean energy, so the Huang–Rhys factor is a lower bound. In our tests in GaN, this method's emission peaks were 0.15 to 0.9 eV too low.", "At a charge of 0 or above, the vacancy's holes can bond the anions around it in many ways. So further starting structures brought those anions together, or moved one towards the empty site. The most promising new structures, if any, were also relaxed in r²SCAN, and count where it finds them clearly lower. A still lower one isn't ruled out. That near the valence-band top, and at so high a charge, (+4/+3) and (+3/+2) may not lie in the gap at all, given the error of the correction for the cell's size.", "With the Fermi level less than 1.31 eV below the conduction-band bottom its energy is below zero, so it would form until it had pushed the Fermi level back.", "The size correction reaches 1.7 eV, so the energy at a charge of +4 is less sure. The level (+4/+3) lies inside r²SCAN's own valence band, and would leave the gap if it moved with that edge to HSE06's. The level (+3/+2) lies inside r²SCAN's own valence band, and would leave the gap if it moved with that edge to HSE06's. The charge +3 is stable by only 0.02 eV, which is within this method's error, so it may not be stable at all. At a charge of +4 it has in effect become S on Zn's site beside a vacancy of S. No barrier to that change was calculated, so a plain vacancy may persist, with other levels. Only the nearest neighbours are listed, so longer bonds may be left out. HSE06 often makes so wide a gap too narrow, by a few tenths of an eV or, in the widest, by over 2 eV, so levels may lie further from one edge or both than is given, and one just inside the true gap may be missed. The edges' error also passes into the formation energies of charged states, and of those with a shallow or localised carrier.", "The remaining notes are on the crystal's structure and ground state.", "Learned potentials relaxed some other structures of this formula and put them higher, and DFT didn't calculate them, so one may still be lower."]}, "run_times": {"this_property": ["Our DFT code, r²SCAN single point (28 atoms, 18 k-points): 33 s on 4 vCPUs (Intel Xeon).", "Our DFT code, HSE06 single point (28 atoms, 18 k-points): 2.7 min on 32 vCPUs (Intel Xeon).", "Our DFT code, r²SCAN single point with band energies (28 atoms, 32 k-points, bands at 4 k-points): 10 s on 16 vCPUs (AMD EPYC).", "Our DFT code, r²SCAN DFPT Γ-point phonons, permittivity and Born charges with their ground state (28 atoms, 24 k-points, 192-point k-mesh for the field's response in a reduced basis): 13 min on 16 vCPUs (AMD EPYC).", "pydefect, finite-size charge corrections, 51 runs: 2 to 7 s each on 4 vCPUs, summing to 2.8 min.", "Its runs, timed or not, include those on the perfect crystal, and any on an element, but not those behind its hull of competing phases."]}}